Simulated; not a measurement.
{"formula": "Pt2CrAl", "space_group": "I4/mmm", "property": "relaxed structure and formation energy", "method": {"name": "r²SCAN", "program": "our DFT code", "known_error": "On magnetic metals in our tests, it missed measured formation enthalpies by 0.08 eV per atom and volumes by 2% on average. Its competing phases and elements may have used any of our builds. Put on one zero, their energies agreed within 0.13 meV per atom in nine of ten, but about one magnetic run in fifty ended in another state."}, "notes": ["A learned potential took the relaxation's first steps, and DFT finished it. No distortion of lower symmetry was looked for, except any that an order of spins or orbitals brings, so the crystal may be unstable against one.", "The values with spin–orbit coupling rest on a further run, with no atom moved and the spins started along c. All the others leave it out. In our tests on six compounds, our DFT code and VASP differed by 0.01 eV per atom on average in the coupling's effect on the formation energy.", "The hull is built from a list of measured and predicted phases of these elements, in the same method. Most of those were relaxed by a learned potential and then loosely by DFT, which in a few left the potential's cell as it was.", "In our tests the cohesive energies of 22 transition metals missed by 0.4 eV per atom on average, and a compound carries its elements' errors in proportion.", "The states at the Fermi level are averaged over about 0.1 eV.", "r²SCAN puts the magnetic metals Cr, Fe and Co too low in energy beside many of their compounds, so one that has been made can seem unstable, most of all where that element is among its competing phases. In our tests, the formation energies of CoSb, Co₂P, Zr₂Co, HfCo₂, FeGe, FeSi and Cr₃Si lay about 0.1 to 0.2 eV per atom above measured ones, but those of Pt's alloys with Cr or Fe (CrPt₃, FePt, FePt₃ and Fe₃Pt) lay about as far below.", "r²SCAN can give a metal moments that are too large, or that the real one lacks, and can choose the wrong order."], "structure": {"cell": {"a": 4.022, "c": 7.173}, "sites": [["Pt", "4d", 0, 0.5, 0.25], ["Cr", "2a", 0, 0, 0], ["Al", "2b", 0, 0, 0.5]], "relaxed_in": "r²SCAN", "before_relaxation": {"source": "a calculated one from the Alexandria database", "space_group": "I4/mmm", "cell": {"a": 4.048, "c": 7.187}, "sites": [["Pt", "4d", 0, 0.5, 0.25], ["Cr", "2a", 0, 0, 0], ["Al", "2b", 0, 0, 0.5]]}}, "values": {"formation_energy_eV_per_atom": -0.769, "energy_above_hull_meV_per_atom": 25, "cohesive_energy_eV_per_atom": 5.38, "band_gap_eV": 0.0, "states_at_fermi_level_per_eV_per_atom": 0.31, "unenhanced_sommerfeld_coefficient_mJ_per_K2_per_mol_of_atoms": 0.74, "density_g_per_cm3": 13.43, "volume_Å3_per_atom": 14.5, "magnetic_order": "antiferromagnetic", "kind_of_order_is_decided_in_this_method": true, "net_moment_μB_per_formula_unit": 0.0, "formation_energy_with_spin_orbit_eV_per_atom": -0.747, "band_gap_with_spin_orbit_eV": 0.0, "states_at_fermi_level_with_spin_orbit_per_eV_per_atom": 0.32, "dimensions_of_bonding": 3, "is_polar": false, "nearest_neighbours_Å": {"Pt–Al": 2.69, "Pt–Cr": 2.69}, "neighbours": {"Pt": "4 Cr at 2.69 Å, 4 Al at 2.69 Å and 4 Pt at 2.84 Å [cuboctahedron]", "Cr": "8 Pt at 2.69 Å and 4 Al at 2.84 Å [cuboctahedron]", "Al": "8 Pt at 2.69 Å and 4 Cr at 2.84 Å [cuboctahedron]"}, "lowest_mixture_of_other_formulas": [{"formula": "PtAl", "space_group": "P2_13", "share_of_atoms": 0.5, "formation_energy_eV_per_atom": -1.11, "structure_is_from": "the Materials Project"}, {"formula": "CrPt", "space_group": "P4/mmm", "share_of_atoms": 0.5, "formation_energy_eV_per_atom": -0.477, "structure_is_from": "the Materials Project"}], "energy_above_that_mixture_meV_per_atom": 25}, "notes_on_the_results": {"notes": ["The formation energy is relative to fcc Pt, antiferromagnetic bcc Cr and fcc Al.", "No other structure of this formula was found to lie lower."]}, "run_times": {"relaxation_and_ground_state": ["The learned potential PET-OMat, first guess at the structure, which DFT may not use (4 atoms): 11 s on 4 vCPUs (AMD EPYC).", "Our DFT code, r²SCAN single point, 9 runs (spin-polarised): from 3 s (4 atoms, 144 k-points) to 14 s (16 atoms, 200 k-points, light settings) on 4 vCPUs (AMD EPYC), summing to 68 s.", "Our DFT code, r²SCAN single point, 2 runs (spin-polarised, light settings): 6 s (8 atoms, 500 k-points) and 7 s (16 atoms, 216 k-points) on 16 vCPUs.", "Our DFT code, r²SCAN relaxation (4 atoms, 800 k-points, spin-polarised, 6 steps): 10 s on 4 vCPUs (AMD EPYC).", "Our DFT code, r²SCAN relaxation, 3 runs (spin-polarised): from 9 s (8 atoms, 384 k-points, 5 steps) to 18 s (4 atoms, 3,888 k-points, 6 steps) on 16 vCPUs (Intel Xeon), summing to 38 s.", "Our DFT code, r²SCAN single point with band energies (8 atoms, 720 k-points, bands at 175 k-points, spin-polarised): 11 s on 16 vCPUs (Intel Xeon).", "Our DFT code, r²SCAN single point with density of states (8 atoms, 144 k-points, 1,152-point k-mesh for the density of states, spin-polarised): 11 s on 4 vCPUs (AMD EPYC).", "Our DFT code, r²SCAN+SOC single point with density of states (8 atoms, 144 k-points, 1,152-point k-mesh for the density of states): 9 s on 16 vCPUs (AMD EPYC).", "Together these used 26 vCPU-minutes."]}}